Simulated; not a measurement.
{"formula": "BaV2O5(SeO3)", "space_group": "Pnma", "property": "relaxed structure and ground state", "method": {"name": "revPBE", "program": "dft", "in_general": "The crystal is relaxed with density functional theory in a plane-wave PAW code, using revPBE, a GGA functional, with spin. DFT starts from a learned potential's guess (PET-MAD or PET-OMat) where that lies near the starting structure, and from the starting structure too where the guess goes far. A few collinear magnetic orders are tried wherever a moment survives, and the relaxation keeps the starting symmetry unless such an order lowers it. All this is at 0 K, for perfectly ordered crystals, without zero-point energy, spin–orbit coupling, a Hubbard U or long-range dispersion forces."}, "structure": {"cell": {"a": 13.675, "b": 5.444, "c": 11.417}, "sites": [["Ba", "4c", 0.0684, 0.25, 0.2872], ["V", "4c", 0.3252, 0.25, 0.4381], ["V", "4c", 0.2976, 0.25, 0.0259], ["Se", "4c", 0.1078, 0.25, 0.7718], ["O", "4c", 0.229, 0.25, 0.1455], ["O", "4c", 0.3636, 0.25, 0.5693], ["O", "4c", 0.4142, 0.25, 0.0643], ["O", "4c", 0.5013, 0.25, 0.801], ["O", "8d", 0.0856, -0.013, 0.8598], ["O", "8d", 0.228, 0.0139, 0.4325]], "relaxed_in": "revPBE", "starting_structure": "a measured one from the Crystallography Open Database", "before_relaxation": {"space_group": "Pnma", "cell": {"a": 13.929, "b": 5.379, "c": 8.985}, "sites": [["Ba", "4c", 0.0768, 0.25, 0.1924], ["V", "4c", 0.2851, 0.25, 0.4332], ["V", "4c", 0.3419, 0.25, 0.0232], ["Se", "4c", 0.1009, 0.25, 0.779], ["O", "4c", 0.2772, 0.25, 0.18], ["O", "4c", 0.3011, 0.25, 0.6082], ["O", "4c", 0.4542, 0.25, 0.073], ["O", "4c", 0.4826, 0.25, 0.74], ["O", "8d", 0.1099, 0.0047, 0.9034], ["O", "8d", 0.1913, 0.0127, 0.4135]]}}, "values": {"volume_Å3_per_atom": 17.71, "density_g_per_cm3": 3.49, "formation_energy_eV_per_atom": -2.034, "band_gap_eV": 1.89, "least_direct_gap_eV": 1.91, "magnetic_order": "none"}, "measured": ["The calculation began from the structure of COD 4327889 (Yeon et al., Inorganic Chemistry, 2011, doi:10.1021/ic2021403)."], "notes_on_the_results": {"notes": ["Relaxed BaV₂O₅(SeO₃): space group Pnma, 48 atoms in the primitive cell, 17.71 Å³ per atom, 3.49 g/cm³", "Neighbours: Ba has 8 O at 2.71 to 3.03 Å. V1 has 5 O (1 at 1.59, 2 at 1.85 and 2 at 1.99 Å) [VO₅ square pyramid]. V2 has 4 O (1 at 1.65, 1 at 1.66 and 2 at 1.82 Å) [VO₄ tetrahedron, uneven bonds, angles 104 to 112°]. Se has 3 O (1 at 1.68 and 2 at 1.78 Å) [SeO₃ trigonal pyramid]. O1 and O3 have 1 V at 1.65 to 1.66 Å and 1 Ba at 2.71 to 2.73 Å. O2 has 1 V at 1.59 Å. O4 has 1 Se at 1.68 Å and 2 Ba at 2.89 Å. O5 has 1 Se at 1.78 Å, 1 V at 1.99 Å (Se–O–V 132°) and 1 Ba at 2.99 Å. O6 has 2 V at 1.82 and 1.85 Å (132° apart) and 1 Ba at 3.03 Å. The shortest V–V distance is 3.35 Å and Ba–V 3.91 Å.", "DFT ends in this structure both from the starting structure and from a learned potential's guess.", "Formation energy: −2.034 eV per atom, from bcc Ba (space group Im-3m), bcc V (space group Im-3m), trigonal Se (space group P3_121) and O₂ molecules.", "Magnetism: no moments survive from a start with parallel spins.", "Band gap (revPBE): 1.89 eV, indirect, from a point near k = (0.22, 0.42, 0.44) to Γ. The least direct gap is 1.91 eV, at Γ. Here k is in the reciprocal axes of the conventional cell."]}, "run_times": {"this_calculation": ["The learned potential PET-OMat, first guess at the structure, which DFT may not use (48 atoms): 17 s on 4 vCPUs (AMD EPYC).", "revPBE single point, 2 runs (48 atoms, 16 k-points, spin-polarised): 51 to 55 s each on 4 vCPUs (AMD EPYC).", "revPBE single point (48 atoms, 60 k-points): 38 s on 16 vCPUs (Intel Xeon).", "revPBE relaxation, 4 runs (48 atoms): from 12 s (12 k-points, 2 steps) to 62 s (16 k-points, 15 steps) on 16 vCPUs (AMD EPYC), summing to 2.1 min.", "revPBE single point with band energies, 2 runs (48 atoms, 12 k-points): 20 s (bands at 17 k-points) and 33 s (bands at 57 k-points) on 16 vCPUs (Intel Xeon).", "Together these used 67 vCPU-minutes."]}}